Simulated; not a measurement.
{"formula": "KAgHoCl5", "space_group": "C2/c", "property": "band gap", "method": {"name": "HSE06, without phonons or spin–orbit coupling", "program": "our DFT code"}, "notes": ["Real 4f levels can lie within the gap, and absorb light below it.", "The remaining notes are on the crystal's structure and ground state.", "Ho is calculated as trivalent, with its 4f electrons held in the core, so their moment and levels are left out. Its PAW file is pslibrary's, regenerated with an added f projector that was set by agreement with VASP."], "values": {"band_gap_eV": 5.03, "gap_type": "direct", "valence_top_at": "Γ", "conduction_bottom_at": "Γ", "least_direct_gap_eV": 5.03}, "structure": {"cell": {"a": 8.257, "b": 11.985, "c": 9.529, "beta": 106.62}, "sites": [["K", "4e", 0, 0.3638, 0.25], ["Ag", "4e", 0, 0.667, 0.25], ["Ho", "4a", 0, 0, 0], ["Cl", "4e", 0, 0.0945, 0.25], ["Cl", "8f", 0.1278, 0.1883, 0.6125], ["Cl", "8f", 0.1893, 0.4338, 0.9727]], "relaxed_in": "r²SCAN+rVV10", "starting_structure": "a calculated one from the Alexandria database"}, "ground_state": {"method": "r²SCAN+rVV10", "program": "our DFT code", "energy_above_hull_meV_per_atom": 56, "band_gap_eV": 3.99, "magnetic_order_without_4f_moments": "none"}, "notes_on_the_results": {"on_the_method": {"known_error": "In our tests on ten ionic halides to which it gave 4 to 6 eV, HSE06 was 1.1 to 2.6 eV narrower than the measured band gap."}}, "run_times": {"this_property": ["Our DFT code, HSE06 single point with band energies (16 atoms, 12 k-points, bands at 4 k-points): 3.1 min on 16 vCPUs (Intel Xeon)."]}}